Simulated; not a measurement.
{"formula": "YbPdSn", "space_group": "P-62m", "property": "surface energy and work function", "of": {"face": "(0 0 0 1)", "terminations": ["Yb3Pd, with Pd2Sn3 at 1.93 Å beneath it as cut", "Pd2Sn3, with Yb3Pd at 1.93 Å beneath it as cut"]}, "method": {"name": "r²SCAN on a slab", "program": "dft", "known_error": "In our r²SCAN tests, work functions were 0.2 eV too low on average and up to 0.7 (37 faces of 16 crystals), and five elements' mean surface energies within 21% of measurement; compounds' are untested."}, "notes": ["The surface stress is rough: in our test on one face of a metal, it went from 0.8 to 1.9 N/m with the mesh and the thickness.", "The cut breaks 17.8 Yb–Sn (3.19 to 3.33 Å), 11.9 Yb–Pd (3.02 Å) and 5.9 Pd–Sn (2.79 Å) bonds per nm², for the two new faces together.", "The slab's two sides differ, so its energy and stress are their means, and any pair of numbers is in the order of the terminations.", "The slab is bare and stoichiometric. A learned potential (PET-OMat) chose its cut and starting positions, from which r²SCAN relaxed it, with its middle held. A reconstruction may have been missed, and no other thickness was tried.", "The values leave out spin–orbit coupling.", "The remaining notes are on the crystal's structure and ground state.", "A real form can lie above another if it is made at high pressure or temperature. DFT can also misrank two forms, as r²SCAN puts rutile above anatase, and hcp Co above bcc.", "r²SCAN binds trivalent Yb too weakly, by about 0.6 eV for each Yb atom beyond its usual error, and divalent YbCl₂ by 0.4, in our tests against measurement. It also puts Yb's filled 4f levels too high, which narrows the gap of a compound of divalent Yb or closes it."], "caution": "The crystal's structure or ground state is in some doubt; see the notes after the results.", "values": {"mean_surface_energy_J_per_m2": 1.24, "work_function_eV": [2.99, 4.61], "mean_tensile_surface_stress_averaged_over_directions_N_per_m": 1.1, "outer_atoms_move_out_from_slab_middle_A": [{"Yb": -0.04, "Pd": -0.19}, {"Pd": -0.11, "Sn": 0.04}]}, "structure": {"cell": {"a": 7.631, "c": 3.859}, "sites": [["Yb", "3f", 0.4035, 0, 0], ["Pd", "1a", 0, 0, 0], ["Pd", "2d", "1/3", "2/3", 0.5], ["Sn", "3g", 0.7359, 0, 0.5]], "relaxed_in": "r²SCAN", "starting_structure": "a calculated one from the Materials Project", "slab": {"atoms": 27, "thickness_A": 11.6, "surface_cell": {"a": 7.63, "b": 7.63, "gamma": 120.0}}}, "ground_state": {"method": "r²SCAN", "program": "dft", "energy_above_hull_meV_per_atom": 19, "magnetic_order": "none"}, "notes_on_the_results": {"notes": ["The remaining notes are on the crystal's structure and ground state.", "The crystal lies 19 meV per atom above another structure of this formula, one from the Materials Project in space group Pnma.", "Spin–orbit coupling takes the ground state's density of states at the Fermi level from 1.07 to 2.15 per eV per atom. So large a change may come from a sharp peak, and is then unreliable."]}, "run_times": {"this_property": ["The learned potential PET-OMat, first guess at the structure, which DFT may not use (9 atoms): 10 s on 4 vCPUs (AMD EPYC).", "The learned potential PET-OMat, screening and relaxations of candidate slabs, 3 runs (at most 112 atoms): from 38 s (1 face) to 2.7 min (11 faces) on 16 vCPUs, summing to 4.1 min.", "r²SCAN relaxation in a fixed cell, 5 runs (cell with vacuum): from 24 s (27 atoms, 25 k-points, 6 steps) to 6.5 min (72 atoms, 15 k-points, 5 steps) on 16 vCPUs, summing to 15 min.", "r²SCAN single point, 7 runs: from 75 s (36 atoms, 49 k-points, cell with vacuum) to 8.3 min (72 atoms, 28 k-points, cell with vacuum) on 16 vCPUs, summing to 17 min.", "r²SCAN single point, 3 runs (9 atoms): from 44 s (1,088 k-points) to 2.7 min (1,176 k-points) on 4 vCPUs (Intel Xeon), summing to 5.8 min.", "Together these used 10 vCPU-hours.", "These runs were for 5 cuts of its faces together."]}}